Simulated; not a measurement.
{"formula": "La2Cu3Sn6", "space_group": "Cmcm", "property": "orbital make-up of the electronic states", "method": {"name": "r²SCAN, with Löwdin's projections of the states", "program": "our DFT code", "known_error": "In our tests on 61 crystals, our DFT code and VASP agreed within 0.05 eV on a centre and 1 point on a share nine times in ten, but another choice of orbitals often changes a share by 10 to 60% of itself, and typically moves a centre by 0.1 eV, or by 0.3 for an early metal's d and 0.7 for a metal's p."}, "notes": ["Our DFT code projects the states on free atoms' orbitals, made orthogonal by Löwdin's method, and our own script averages over energy, so counts and shares are approximate.", "A shell's centre is the mean energy of the middle 80% of its filled states, over all its element's atoms, and its marks are the means around their 10% and 90% points. Its count includes its share of the bonds, so a formally empty shell has one too.", "Energies are from the Fermi level, and states are counted down to −12 eV, or −17 for La 5d, Sn 5s and Sn 5p. A shell may have gaps between its marks, so its centre is a mean and needn't be a level. Weight in a distant band can pull a mark far out, and the centre too.", "Densities of states are of both spins, and are converged to about 5%, except beside narrow peaks and in dips. Those at the Fermi level are averaged over about 0.1 eV, so beside a steep edge they take in its tail.", "The rest of the states lies in shells that aren't named, such as most elements' outer s, or in no orbital, as between the atoms. Most metals' empty p shells aren't projected on, so their neighbours' counts and shares take in part of that weight.", "The d shell of La is wide enough to take in part of the neighbours' states, so its weight in the filled states and at the Fermi level can be too high.", "The f shell of La is empty in the free atom, so its count is mixed in from other states, and its weight in the filled states and at the Fermi level depends much on the projection.", "These states are calculated without spin–orbit coupling, which would split Sn 5p.", "The remaining notes are on the crystal's structure and ground state.", "r²SCAN puts grey tin, the reference for Sn, about 0.1 eV per atom too far below white tin, the metal (against the real difference in Mehl et al., arXiv:2010.07168). So a metal's formation energy can be about 0.1 eV too high for each Sn atom, as our fit to measured intermetallics also finds, with a wide scatter. That changes its energy above the hull only where elemental Sn is a competing phase."], "caution": "The crystal's structure or ground state is in some doubt; see the notes after the results.", "structure": {"cell": {"a": 6.378, "b": 25.761, "c": 6.384}, "sites": [["La", "4c", 0, 0.0933, 0.25], ["La", "4c", 0, 0.4065, 0.25], ["Cu", "4c", 0, 0.8511, 0.25], ["Cu", "8e", 0.2675, 0, 0], ["Sn", "4c", 0, 0.5572, 0.25], ["Sn", "4c", 0, 0.952, 0.25], ["Sn", "16h", 0.2342, 0.3054, 0.5163]], "relaxed_in": "r²SCAN", "starting_structure": "a guess, made by putting other elements into another crystal's structure, and relaxing or resizing it with learned potentials"}, "values": {"filled_shells": {"La 5d": {"electrons_per_atom": 2.3, "centre_eV": -2.35, "lower_mark_eV": -6.9, "upper_mark_eV": -0.5}, "La 4f": {"electrons_per_atom": 0.2, "centre_eV": -1.65, "lower_mark_eV": -4.7, "upper_mark_eV": -0.2}, "Cu 3d": {"electrons_per_atom": 9.7, "centre_eV": -3.26, "lower_mark_eV": -3.9, "upper_mark_eV": -2.4}, "Sn 5s": {"electrons_per_atom": 1.4, "centre_eV": -7.42, "lower_mark_eV": -9.6, "upper_mark_eV": -3.2}, "Sn 5p": {"electrons_per_atom": 2.8, "centre_eV": -2.68, "lower_mark_eV": -6.4, "upper_mark_eV": -0.8}}, "states_at_the_fermi_level_per_eV_per_atom": 0.3, "mean_states_per_eV_per_atom_in_ranges_from_the_fermi_level": {"−1.5 to 0 eV": 0.53, "−0.3 to 0 eV": 0.29, "0 to 0.3 eV": 0.36, "0 to 1.5 eV": 0.33}, "shares_at_the_fermi_level_percent": {"Sn 5p": 48, "La 5d": 24, "Cu 3d": 9, "Sn 5s": 7, "La 4f": 6, "the rest": 6}, "states_at_the_fermi_level_per_eV_per_atom_of_its_element": {"La 5d": 0.4, "La 4f": 0.093, "Cu 3d": 0.095, "Sn 5s": 0.037, "Sn 5p": 0.26}}, "ground_state": {"method": "r²SCAN", "program": "our DFT code", "energy_above_hull_meV_per_atom": 1, "magnetic_order": "none"}, "notes_on_the_results": {"notes": ["Within 1.5 eV of the Fermi level the density of states, per eV and atom and averaged over about 0.1 eV, is highest (0.78) at −1.20 eV. Within 1.5 eV of the Fermi level it is lowest (0.27) at +0.80 eV.", "The remaining notes are on the crystal's structure and ground state.", "Learned potentials relaxed some other structures of this formula and put them higher, and DFT didn't calculate them, so one may still be lower."]}, "run_times": {"this_property": ["Our DFT code, r²SCAN single point with density of states (22 atoms, 6×6×6 k-mesh, 11×11×11 k-mesh for the density of states): 5.1 min on 16 vCPUs (Intel Xeon)."]}}